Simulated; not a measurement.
{"material": "amorphous Ge₄₇Se₅₃", "nominal_atomic_percent": {"Ge": 47.0, "Se": 53.0}, "how_its_cells_were_made": "A learned potential (a NEP) cooled 6 melts of about 100 atoms (starting temperature 1200 K) at 0.7 K/ps, under 0.3 GPa, and another, PET-MAD, annealed them. VASP, in r²SCAN+rVV10 without spin, then relaxed each glass's atoms and volume at 0 K. The melts were cooled under a load, which was chosen to bring six trial glasses near their measured densities. So fast a quench leaves more disorder than a real glass has, and the composition may really crystallise or unmix.", "cells": 6, "density": {"method": "The volume that VASP's r²SCAN+rVV10 gave after the learned potential's quench.", "known_error": "It was about 4% under the measured density in 32 chalcogenide glasses and films.", "g_per_cm3": 4.69}, "thermal_conductivity": {"method": "Calculated by the harmonic theory of Allen and Feldman, in r²SCAN+rVV10 without spin, by our plane-wave PAW DFT code. That relaxed each cell's atoms again at its volume, to 0.003 eV/Å, and found its force constants by perturbation theory, at 300 eV and Γ. They were interpolated to 4×4×4 wavevectors, with the long-ranged forces of the Born charges. Those forces are left out in cell 2, where the filled and empty levels at that k-point, which may be a defect's, lie within 0.5 eV, and the levels there are smeared by 0.05 eV. A mode's diffusivity sums its couplings to the others by the heat flux, and we gave that sum's delta function a Gaussian's standard deviation of 0.41 to 0.42 meV, which is four spacings of the lower half of the modes. The modes have Bose–Einstein statistics, and the structure is frozen at every temperature. Anharmonicity, the long free paths of sound waves, any electrons' heat and a film's interfaces are left out.", "known_error": "It usually reads low, and it failed its check on changes. For about 35 chalcogenide glasses and films at room temperature, it gave a median of about 0.75 of the measured value, and 0.6 to 1.15 for eight in ten. Most bulk selenides read about 0.7, as did Ge₂Sb₂Te₅, the best-measured film, while one laboratory's films and two Te-rich glasses mostly read high. It followed the changes among bulk Ge–Ga–Se glasses, but among like tellurides it did worse than assuming none. Other temperatures are unchecked, and many such glasses soften or crystallise below 600 K.", "numerical_tests": "In tests on about ten chalcogenide cells, another k-point moved the value at 300 K by up to 4%, and the recommended 500 eV by about 1% at most. Leaving out the Born charges' forces lowered it by 2 to 6%. VASP's force constants, with our own sum, gave 7% more in one cell. Twice the atoms moved GeSe₂'s by −1 ± 3%.", "at_300_k_w_per_m_k": 0.196, "its_standard_error_over_the_cells": 0.005, "by_cell_at_300_k_w_per_m_k": {"1": 0.209, "2": 0.185, "3": 0.199, "4": 0.202, "5": 0.2, "6": 0.18}, "thermal_diffusivity_at_300_k_mm2_per_s": 0.134, "by_temperature_w_per_m_k": {"100 K": 0.173, "150 K": 0.186, "200 K": 0.192, "250 K": 0.194, "300 K": 0.196, "400 K": 0.197, "500 K": 0.198, "600 K": 0.199}}, "minimum_thermal_conductivity": {"method": "Cahill and Pohl's formula, for comparison, with the speeds of sound from Voigt's averages of VASP's r²SCAN+rVV10 elastic constants. For those a learned potential proposed how the ions follow a strain.", "known_error": "It reads high. For about 35 chalcogenides, the value at 300 K was a median 1.3 times the measured one, and 1.1 to 2.1 for eight in ten. Such cells' Young's moduli average about 14% under the measured ones, so the speeds are probably a little low.", "longitudinal_and_transverse_speeds_km_per_s": [2.74, 1.51], "at_300_k_w_per_m_k": 0.35, "at_high_temperature_w_per_m_k": 0.36}, "thermodynamics": {"method": "Our harmonic sums over the same r²SCAN+rVV10 modes of our DFT code, at constant volume.", "known_error": "They weren't checked against measurements. They leave out anharmonicity, expansion, the glass transition and the configurational entropy.", "heat_capacity_j_per_g_k": {"100 K": 0.229, "150 K": 0.274, "200 K": 0.295, "250 K": 0.306, "300 K": 0.312, "400 K": 0.319, "500 K": 0.322, "600 K": 0.324}, "vibrational_entropy_at_300_k_j_per_k_and_mole_of_atoms": 40.1, "zero_point_energy_mev_per_atom": 26.5}, "vibrations": {"method": "Our sums over the same harmonic r²SCAN+rVV10 modes and Allen–Feldman diffusivities of our DFT code, with the cells pooled. A participation ratio is 1 where all atoms share a mode's energy equally.", "known_error": "They weren't checked against measurements. In four cells of various glasses, VASP's wavenumbers agreed within about 5 cm⁻¹ (root mean square). So small a cell describes the lowest band poorly, and overstates a localised mode's participation ratio.", "columns": ["per cent of the modes", "their mean diffusivity in mm²/s", "per cent of the conductivity at 300 K", "their mean participation ratio at Γ", "per cent of the infrared intensity at Γ, by the Born charges of cells 1, 3, 4, 5 and 6"], "by_wavenumber_per_cm": {"0 to 20": [1.4, 0.676, 7.2, 0.31, 0.2], "20 to 40": [6.6, 0.348, 17.9, 0.46, 1.3], "40 to 60": [9.7, 0.264, 20.0, 0.48, 2.5], "60 to 80": [11.2, 0.2, 17.5, 0.5, 4.4], "80 to 100": [10.9, 0.154, 13.1, 0.48, 5.3], "100 to 120": [8.5, 0.114, 7.5, 0.44, 5.4], "120 to 140": [5.7, 0.076, 3.3, 0.29, 6.8], "140 to 160": [5.2, 0.067, 2.6, 0.24, 10.4], "160 to 180": [5.7, 0.054, 2.3, 0.22, 11.3], "180 to 200": [7.1, 0.055, 2.8, 0.23, 10.9], "200 to 220": [6.5, 0.044, 2.1, 0.21, 10.0], "220 to 240": [5.4, 0.032, 1.2, 0.16, 8.5], "240 to 260": [5.2, 0.031, 1.1, 0.14, 9.1], "260 to 280": [5.2, 0.022, 0.8, 0.11, 6.6], "280 to 300": [4.1, 0.018, 0.5, 0.09, 5.3], "300 to 320": [1.5, 0.007, 0.1, 0.05, 1.7], "320 to 340": [0.2, 0.001, 0.0, 0.03, 0.3]}}, "dielectric_response": {"method": "Perturbation theory in r²SCAN+rVV10 by our DFT code, on one shifted k-point, with the ions' part from the harmonic modes at Γ. One soft mode can dominate that part in a cell, so these are medians over cells 1, 3, 4, 5 and 6.", "known_error": "These weren't checked against measurements, and defect levels in a quenched cell's gap can inflate them. In 99 chalcogenide cells the electronic constant was a median 6% above that of a method in VASP, and the static one 9%. In cells 1, 3, 4 and 6, the program warned that the k-points may be too few for this response.", "electronic_dielectric_constant": 10.3, "static_dielectric_constant": 20.8, "mean_born_charges_e": {"Ge": 2.22, "Se": -1.96}}, "run_times": ["r²SCAN+rVV10 relaxation, perturbation theory with a field and Allen–Feldman sums in our DFT code, 5 runs (100 atoms): 890 to 1,091 s each on 16 vCPUs (AMD EPYC).", "r²SCAN+rVV10 relaxation, perturbation theory and Allen–Feldman sums in our DFT code (100 atoms): 798 s on 16 vCPUs (AMD EPYC)."]}